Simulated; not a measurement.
{"series": "GaSe-type AlS on one layer, parallel, on a common lattice", "what_changes": "the lower layer", "about": "These values are gathered from the members' own records, and the series may have further members that aren't given here. A pair of members is compared in the methods that have both. The methods disagree on it if two put it in opposite orders, each by more than any stated margin, and it's otherwise too close to tell if one is within that margin. Signs are counted likewise. A percentage is null where the mean size is within the margin. Agreement between methods doesn't show that they're right.", "quantities": [{"quantity": "the size of the change in the potential's step between the two hollow stackings, in mV", "methods_and_checks": ["Plane-wave PAW DFT in VASP, for free-standing layers with static nuclei, each in its method's own structure. Any values in HSE06 or the RPA are instead single points on the r²SCAN+rVV10 structures. Each layer's type of structure is assumed, and it may never have been made in that form. r²SCAN+rVV10's steps are 10% off measured ones in bilayers and 20% in thicker stacks, for BN and dichalcogenides. It puts MoS₂'s above those of WS₂, MoSe₂ and WSe₂, where the one study of all four puts it lowest. Barriers, binding energies and gaps weren't checked against measurements, and the one wall's width that was is 51% too large. "], "members": [{"member": "GaS", "r²SCAN+rVV10": 2.3, "LDA": 12.6, "HSE06-D3(BJ)": 6.0}, {"member": "GaSe-type AlS", "r²SCAN+rVV10": 22.2, "LDA": 17.9, "HSE06-D3(BJ)": 22.9}, {"member": "H-MoTe₂", "r²SCAN+rVV10": 3.9, "LDA": 15.0, "HSE06-D3(BJ)": 0.5}, {"member": "HfS₂", "r²SCAN+rVV10": 46.3, "LDA": 79.5, "HSE06-D3(BJ)": 34.2}, {"member": "PtS₂", "r²SCAN+rVV10": 107.8, "LDA": 183.3, "HSE06-D3(BJ)": 95.4}], "agreement": {"margin": 1.0, "all methods": {"on_each_member's_sign": {"agree": 4, "disagree": 0, "too_close_to_tell": 1}, "on_each_pair's_order": {"agree": 9, "disagree": 1}}, "LDA against r²SCAN+rVV10": {"on_each_member's_sign": {"agree": 5, "disagree": 0}, "on_each_pair's_order": {"agree": 10, "disagree": 0}, "mean_difference": 25.2, "mean_absolute_difference_as_percent_of_the_mean_size": 73.6, "mean_absolute_difference_in_changes_between_members_as_percent_of_their_mean_size": 72.0}, "HSE06-D3(BJ) against r²SCAN+rVV10": {"on_each_member's_sign": {"agree": 4, "disagree": 0, "too_close_to_tell": 1}, "on_each_pair's_order": {"agree": 9, "disagree": 1}, "mean_difference": -4.7, "mean_absolute_difference_as_percent_of_the_mean_size": 17.7, "mean_absolute_difference_in_changes_between_members_as_percent_of_their_mean_size": 17.8}}}, {"quantity": "the barrier to sliding out of the lower hollow, in meV per cell"}, {"quantity": "the binding energy, in meV/Å²"}, {"quantity": "the spacing in the lower hollow, in Å", "methods_and_checks": ["Plane-wave PAW DFT in VASP, for free-standing layers with static nuclei, each in its method's own structure. Any values in HSE06 or the RPA are instead single points on the r²SCAN+rVV10 structures. Each layer's type of structure is assumed, and it may never have been made in that form. r²SCAN+rVV10's steps are 10% off measured ones in bilayers and 20% in thicker stacks, for BN and dichalcogenides. It puts MoS₂'s above those of WS₂, MoSe₂ and WSe₂, where the one study of all four puts it lowest. Barriers, binding energies and gaps weren't checked against measurements, and the one wall's width that was is 51% too large. "], "members": [{"member": "GaS", "r²SCAN+rVV10": 3.228, "LDA": 3.045}, {"member": "GaSe-type AlS", "r²SCAN+rVV10": 3.265, "LDA": 3.084}, {"member": "H-MoTe₂", "r²SCAN+rVV10": 3.44, "LDA": 3.218}, {"member": "HfS₂", "r²SCAN+rVV10": 3.108, "LDA": 2.89}, {"member": "PtS₂", "r²SCAN+rVV10": 3.175, "LDA": 2.836}], "agreement": {"margin": 0.005, "all methods": {"on_each_member's_sign": {"agree": 5, "disagree": 0}, "on_each_pair's_order": {"agree": 9, "disagree": 1}}, "LDA against r²SCAN+rVV10": {"on_each_member's_sign": {"agree": 5, "disagree": 0}, "on_each_pair's_order": {"agree": 9, "disagree": 1}, "mean_difference": -0.229, "mean_absolute_difference_as_percent_of_the_mean_size": 7.0, "mean_absolute_difference_in_changes_between_members_as_percent_of_their_mean_size": 47.1}}}, {"quantity": "the gap in the hollow that is lower in r²SCAN+rVV10, in eV", "methods_and_checks": ["Plane-wave PAW DFT in VASP, for free-standing layers with static nuclei, each in its method's own structure. Any values in HSE06 or the RPA are instead single points on the r²SCAN+rVV10 structures. Each layer's type of structure is assumed, and it may never have been made in that form. r²SCAN+rVV10's steps are 10% off measured ones in bilayers and 20% in thicker stacks, for BN and dichalcogenides. It puts MoS₂'s above those of WS₂, MoSe₂ and WSe₂, where the one study of all four puts it lowest. Barriers, binding energies and gaps weren't checked against measurements, and the one wall's width that was is 51% too large. "], "members": [{"member": "GaS", "r²SCAN+rVV10": 2.143, "LDA": 1.688, "HSE06": 2.588}, {"member": "GaSe-type AlS", "r²SCAN+rVV10": 2.118, "LDA": 1.711, "HSE06": 2.566}, {"member": "H-MoTe₂", "r²SCAN+rVV10": 0.947, "LDA": 0.689, "HSE06": 1.202}, {"member": "HfS₂", "r²SCAN+rVV10": 1.183, "LDA": 0.851, "HSE06": 1.667}, {"member": "PtS₂", "r²SCAN+rVV10": 1.692, "LDA": 1.462, "HSE06": 2.274}], "agreement": {"margin": 0.02, "all methods": {"on_each_member's_sign": {"agree": 5, "disagree": 0}, "on_each_pair's_order": {"agree": 9, "disagree": 1}}, "LDA against r²SCAN+rVV10": {"on_each_member's_sign": {"agree": 5, "disagree": 0}, "on_each_pair's_order": {"agree": 9, "disagree": 1}, "mean_difference": -0.336, "mean_absolute_difference_as_percent_of_the_mean_size": 20.8, "mean_absolute_difference_in_changes_between_members_as_percent_of_their_mean_size": 18.0}, "HSE06 against r²SCAN+rVV10": {"on_each_member's_sign": {"agree": 5, "disagree": 0}, "on_each_pair's_order": {"agree": 10, "disagree": 0}, "mean_difference": 0.443, "mean_absolute_difference_as_percent_of_the_mean_size": 27.4, "mean_absolute_difference_in_changes_between_members_as_percent_of_their_mean_size": 20.8}}}]}